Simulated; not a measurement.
{"material": "amorphous Hf₇₉Y₂₁ oxynitride with 44% N", "family": "amorphous high-κ oxides", "design": {"base": "Hf", "second": "Y", "second_percent": 21, "third": null, "third_percent": 0, "fourth": null, "fourth_percent": 0, "nitrogen": 44}, "nominal_atomic_percent": {"Hf": 30.94, "N": 26.77, "O": 34.07, "Y": 8.22}, "method": "One cell of this glass, which learned potentials quenched from the melt and DFT then relaxed. One cell's values scatter about the glass's. Springs kept the hot anions from pairing. So fast a quench leaves more disorder than a real glass has, and the composition may really crystallise or unmix. VASP then calculated the cells in r²SCAN+rVV10 at one k-point, without spin. A cell counts as relaxed if no force is over 0.15 eV/Å. A learned potential proposes how the ions follow a strain or a field, and directions in which it slides are pinned. That can leave one cell's modulus a fifth too high. The moduli are Voigt's averages, an upper bound. Neighbours are counted within 1.32 times the cation's usual distance to its three nearest anions, and their means are over the cations. The mean bond length averages each kind of bond's median. The formation energy is from the elements' crystals and molecules, whose runs had their own cutoff and k-meshes, with no correction. The electrons' responses are plain r²SCAN's. The spectrum is of independent electrons on a finer mesh, with the empty bands raised by HSE06's shift. Tauc's line is fitted where α is 30,000 to 200,000 per cm, and no gap is given where it ends well below the cells' lowest transitions. The index is at 633 nm, from ε∞ in a finite field, with that spectrum's dispersion.", "check_against_measurements": {"summary": "Against measurements on dense films and bulk glasses of oxides and oxynitrides, this method's mean error, and its root-mean-square error in a change, were: density 1% low and 5% (45 cases); Young's modulus 18% low and 21% (29 cases); index 1% high and 3% (34 cases); dielectric constant κ 3% low and 37% (76 cases); Tauc gap 13% low and 23% (31 cases, and 1 with no value). Over amorphous materials of all sorts, they were 1% high and 2% for 50 bond lengths, and 1% high and 13% for 53 coordination numbers. No formation energy or thermal conductivity was compared.", "properties": {"density": {"bar": "met", "least_change_taken_as_resolved": "12%"}, "Young's modulus": {"bar": "missed, with an error in a change of 21% (23% among films), against a bar of 11% and 64% for predicting no change", "least_change_taken_as_resolved": "26%"}, "refractive index": {"bar": "missed, with an error in a change of 4.1% among films, against a bar of 3.5% and 19% for predicting no change", "least_change_taken_as_resolved": "7%"}, "dielectric constant κ": {"bar": "missed, with an error in a change of 37% (45% among films), against a bar of 15% and 90% for predicting no change", "least_change_taken_as_resolved": "57%"}, "Tauc gap": {"bar": "missed, with an error in a change of 23%, against a bar of 9% and 39% for predicting no change", "least_change_taken_as_resolved": "26%"}, "mean bond length": {"bar": "missed, with an error in a change of 2.7% among films, against a bar of 2% and 22% for predicting no change", "least_change_taken_as_resolved": "4%"}, "mean coordination number": {"bar": "missed, with an error in a change of 13% (15% among films), against a bar of 10% and 69% for predicting no change", "least_change_taken_as_resolved": "17%"}}}, "atoms_in_the_cell": {"Hf": 30, "N": 26, "O": 33, "Y": 8}, "density_g_per_cm3": 8.723, "youngs_modulus_gpa": 137.069, "mean_coordination": 5.763, "mean_bond_length_angstrom": 2.162, "formation_energy_ev_per_atom": -2.787, "static_dielectric_constant": 25.55, "refractive_index": 2.376, "tauc_gap_ev": 3.305, "bulk_modulus_gpa": 129.039, "shear_modulus_gpa": 51.804, "electronic_dielectric_constant": 5.308, "hse06_gap_between_levels_at_gamma_ev": 3.384, "failures": [], "structure_from_the_learned_potential": {"cubic_cell_side_angstrom": 11.005, "positions_angstrom": {"Hf": [[6.527, 9.119, 1.441], [1.989, 3.089, 6.659], [10.078, 1.099, 4.853], [10.994, 6.481, 1.62], [0.631, 6.307, 8.157], [1.992, 1.606, 10.357], [9.131, 9.716, 7.225], [4.058, 8.575, 3.361], [4.908, 6.635, 10.892], [2.718, 3.847, 1.502], [7.652, 1.349, 7.309], [4.786, 4.968, 3.358], [2.125, 6.361, 5.072], [7.666, 4.333, 1.194], [10.538, 3.001, 1.515], [0.5, 8.817, 10.466], [10.95, 8.37, 4.867], [6.449, 8.8, 8.613], [4.825, 2.188, 4.573], [7.287, 4.821, 8.856], [4.046, 10.133, 10.746], [1.177, 10.728, 1.74], [9.484, 9.663, 2.382], [8.899, 10.546, 10.075], [8.722, 6.434, 6.673], [0.694, 0.274, 7.616], [8.633, 7.35, 10.531], [10.616, 4.653, 4.014], [6.822, 1.321, 1.73], [5.089, 2.897, 9.819]], "N": [[8.927, 5.458, 4.921], [5.312, 5.097, 9.518], [9.15, 7.8, 1.524], [7.371, 9.149, 10.618], [3.842, 6.621, 4.077], [6.973, 2.79, 8.815], [9.388, 5.001, 2.081], [0.634, 1.56, 6.074], [0.877, 4.559, 1.915], [9.88, 0.653, 8.492], [7.719, 10.579, 2.376], [4.568, 8.395, 9.605], [3.826, 3.182, 2.984], [5.18, 4.057, 5.165], [1.992, 10.482, 10.726], [2.645, 6.235, 7.072], [0.055, 10.546, 3.607], [8.552, 0.015, 5.761], [4.219, 0.903, 9.726], [10.089, 2.672, 3.554], [9.721, 8.877, 9.304], [10.7, 7.178, 6.592], [6.037, 1.282, 6.101], [7.478, 10.549, 8.351], [0.405, 6.681, 3.723], [10.348, 10.456, 0.642]], "O": [[1.401, 4.377, 5.126], [8.932, 2.702, 6.43], [3.86, 3.14, 7.746], [8.348, 5.162, 10.549], [1.463, 1.754, 1.482], [9.424, 5.239, 8.165], [4.487, 8.468, 1.319], [0.09, 2.662, 10.516], [3.924, 5.498, 1.287], [1.673, 1.849, 8.427], [0.019, 9.847, 6.369], [2.119, 8.5, 5.067], [10.79, 6.702, 10.454], [6.752, 4.944, 2.956], [1.529, 8.013, 8.92], [3.132, 3.224, 10.664], [9.08, 8.527, 4.205], [6.597, 2.117, 3.464], [6.648, 6.786, 0.821], [0.998, 8.292, 1.332], [6.189, 8.321, 3.425], [6.953, 5.233, 6.876], [8.491, 2.454, 1.098], [3.205, 1.633, 5.633], [0.861, 4.274, 7.905], [2.733, 10.063, 2.738], [5.988, 2.96, 0.641], [5.433, 10.887, 1.106], [5.204, 9.371, 7.063], [2.55, 10.425, 7.166], [4.477, 10.175, 4.539], [7.388, 7.008, 8.884], [7.74, 8.306, 6.663]], "Y": [[2.228, 10.755, 4.871], [6.588, 9.928, 5.214], [7.5, 3.735, 5.05], [3.238, 8.399, 7.599], [10.187, 3.046, 8.523], [4.339, 0.695, 7.45], [4.659, 5.036, 7.148], [8.072, 6.772, 3.232]]}}, "structure_relaxed_by_dft": {"cubic_cell_side_angstrom": 10.982, "positions_angstrom": {"Hf": [[6.616, 9.134, 1.388], [1.979, 3.104, 6.672], [10.043, 1.126, 4.901], [0.003, 6.453, 1.658], [0.546, 6.32, 8.148], [2.063, 1.584, 10.34], [9.132, 9.615, 7.233], [4.141, 8.584, 3.311], [4.89, 6.581, 10.884], [2.654, 3.757, 1.521], [7.661, 1.317, 7.341], [4.766, 4.954, 3.332], [2.156, 6.368, 5.014], [7.55, 4.432, 1.138], [10.378, 3.083, 1.501], [0.519, 8.802, 10.478], [10.911, 8.385, 4.863], [6.424, 8.713, 8.558], [4.801, 2.162, 4.577], [7.304, 4.749, 8.797], [4.06, 10.038, 10.742], [1.243, 10.733, 1.749], [9.539, 9.666, 2.334], [8.847, 10.503, 10.132], [8.647, 6.429, 6.668], [0.673, 0.285, 7.644], [8.65, 7.272, 10.455], [10.603, 4.617, 4.045], [6.746, 1.389, 1.669], [5.035, 2.911, 9.783]], "N": [[8.899, 5.451, 4.911], [5.34, 5.088, 9.463], [9.062, 7.838, 1.475], [7.291, 8.986, 10.505], [3.867, 6.654, 4.011], [6.953, 2.737, 8.839], [9.341, 5.02, 2.041], [0.623, 1.605, 6.109], [0.856, 4.556, 2.0], [9.832, 0.647, 8.54], [7.892, 10.678, 1.898], [4.526, 8.322, 9.558], [3.814, 3.155, 2.994], [5.137, 4.051, 5.149], [2.038, 10.415, 10.71], [2.62, 6.218, 7.02], [0.11, 10.541, 3.614], [8.54, 10.965, 5.772], [4.189, 0.901, 9.753], [10.036, 2.66, 3.537], [9.718, 8.847, 9.324], [10.531, 7.324, 6.657], [6.024, 1.27, 6.137], [7.474, 10.471, 8.352], [0.38, 6.672, 3.757], [10.436, 10.439, 0.598]], "O": [[1.386, 4.385, 5.139], [8.928, 2.651, 6.391], [3.867, 3.131, 7.781], [8.396, 5.115, 10.461], [1.608, 1.751, 1.453], [9.438, 5.215, 8.106], [4.565, 8.406, 1.269], [0.104, 2.683, 10.563], [3.89, 5.443, 1.274], [1.624, 1.882, 8.438], [0.012, 9.905, 6.339], [2.07, 8.465, 5.12], [10.79, 6.675, 10.467], [6.736, 4.914, 2.99], [1.497, 7.983, 8.893], [3.118, 3.262, 10.614], [9.067, 8.564, 4.137], [6.582, 1.989, 3.489], [6.661, 6.55, 0.823], [0.957, 8.3, 1.401], [6.254, 8.413, 3.386], [6.94, 5.146, 6.829], [8.394, 2.544, 1.062], [3.19, 1.636, 5.654], [0.882, 4.305, 7.919], [2.79, 10.016, 2.707], [5.906, 3.031, 0.661], [5.417, 10.853, 1.146], [5.15, 9.397, 7.076], [2.517, 10.426, 7.198], [4.447, 10.172, 4.553], [7.459, 6.943, 8.747], [7.649, 8.3, 6.617]], "Y": [[2.228, 10.713, 4.892], [6.535, 9.953, 5.303], [7.48, 3.701, 5.037], [3.183, 8.381, 7.57], [10.219, 3.03, 8.581], [4.322, 0.702, 7.464], [4.64, 5.04, 7.133], [8.056, 6.775, 3.227]]}}, "run_times": ["melt and quench on the learned potential PET-MAD-S 1.6 (with VASP's single points, to correct its pressure), 6 runs (97 atoms): 5,313 to 9,872 s each on 4 vCPUs (AMD EPYC).", "r²SCAN+rVV10 relaxation in VASP, 6 runs (97 atoms): 397 to 1,224 s each on 16 vCPUs (AMD EPYC).", "r²SCAN response to a field in VASP, 4 runs (97 atoms): 1,871 to 2,499 s each on 16 vCPUs (AMD EPYC).", "r²SCAN+rVV10 force constants in VASP, 4 runs (97 atoms): 658 to 1,042 s each on 16 vCPUs (AMD EPYC).", "r²SCAN+rVV10 elastic constants in VASP, 5 runs (97 atoms): 1,061 to 3,365 s each on 16 vCPUs (AMD EPYC).", "HSE06 levels in VASP, 4 runs (97 atoms): 184 to 623 s each on 16 vCPUs (AMD EPYC, Intel Xeon).", "r²SCAN optical spectrum in VASP, 4 runs (97 atoms): 558 to 817 s each on 16 vCPUs (AMD EPYC, Intel Xeon).", "r²SCAN+rVV10 elastic constants in VASP, with no result: 1,203 s on 16 vCPUs (AMD EPYC)."]}